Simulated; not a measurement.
{"formula": "K3SbS4", "space_group": "Cmc2_1", "property": "the optical frequencies, with the atoms that move in each", "method": {"name": "lattice dynamics at Γ, starting from the crystal as relaxed in r²SCAN+D3", "program": "our DFT code", "run_in": "r²SCAN+D3", "as_run": ["Our DFT code calculated the vibrations at Γ by perturbation theory in r²SCAN+D3, for the relaxed crystal."], "in_general": "The harmonic frequencies at the zone centre of the primitive cell are calculated in the ground state's own method and magnetic order, for a metal or an insulator. They leave out the longitudinal shift, anharmonicity and the rest of the zone, so they can't show that a crystal is stable. Against 15 or more crystals' measurements, r²SCAN's and HSE06's highest frequency was typically 2 or 3% off, more if soft. Our DFT code gives the force constants, or VASP the forces on displaced atoms, from which our own scripts take them. The scripts impose the crystal's symmetry and the acoustic sum rule, and find the modes."}, "notes": ["Our DFT code calculated the vibrations at Γ by perturbation theory in r²SCAN+D3, for the relaxed crystal."], "structure": {"cell": {"a": 10.579, "b": 11.223, "c": 7.634}, "sites": [["K", "4a", 0, 0.2021, 0], ["K", "8b", 0.2232, 0.4694, 0.0089], ["Sb", "4a", 0, 0.2553, 0.5009], ["S", "4a", 0, 0.07, 0.3565], ["S", "4a", 0, 0.4104, 0.2936], ["S", "8b", 0.1807, 0.2709, 0.6776]], "relaxed_in": "r²SCAN+D3", "starting_structure": "a measured one from the Crystallography Open Database"}, "values": {"lowest_optical_vibration_at_Γ_in_cm⁻¹": 23, "highest_vibration_at_Γ_without_the_longitudinal_shift_in_cm⁻¹": 379}, "notes_on_the_results": {"notes": ["Optical vibrations at Γ in cm⁻¹, each with the element that has the largest share of its kinetic energy: 23 (75% K), 50 (51% K), 55 (80% K), 60 (46% Sb), 63 (44% Sb), 64 (48% K), 68 (82% K), 87 (59% K), 87 (71% K), 88 (58% K), 89 (79% K), 97 (60% K), 106 (83% K), 117 (88% K), 118 (83% K), 133 (45% S), 134 (45% K), 134 (82% S), 140 (66% K), 144 (48% S), 148 (49% S), 151 (59% S), 152 (87% K), 152 (79% K), 156 (78% K), 156 (61% S), 160 (51% S), 181 (94% S), 182 (96% S), 182 (93% S), 183 (99% S), 199 (71% S), 199 (72% S), 200 (72% S), 201 (85% S), 203 (78% S), 204 (79% S), 355 (98% S), 356 (99% S), 364 (78% S), 367 (77% S), 370 (76% S), 373 (73% S), 376 (73% S), 379 (73% S). In a polar crystal these are the transverse frequencies.", "Each element's frequency in cm⁻¹, if one of its atoms moved in every primitive cell, all in step, with the other atoms held, as a root mean square over sites and directions: K 120, Sb 207 and S 233. The root mean square of all the frequencies at Γ, with the three acoustic ones as zero, is 195 cm⁻¹."]}, "run_times": {"this_calculation": ["Our DFT code, r²SCAN+D3 DFPT Γ-point phonons with their ground state (16 atoms, 32 k-points): 44 s on 16 vCPUs (Intel Xeon)."]}}